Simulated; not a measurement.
{"formula": "VFeGe", "space_group": "C2/m", "property": "relaxed structure and formation energy", "method": {"name": "r²SCAN", "program": "dft", "known_error": "On magnetic metals in our tests, it missed measured formation enthalpies by 0.08 eV per atom and volumes by 2% on average. Its competing phases and elements may have used any of our builds. Put on one zero, their energies agreed within 0.13 meV per atom in nine of ten, but about one magnetic run in fifty ended in another state."}, "notes": ["A learned potential took the relaxation's first steps, and DFT finished it. No distortion of lower symmetry was looked for, except any that an order of spins or orbitals brings, so the crystal may be unstable against one.", "The hull is built from a list of measured and predicted phases of these elements, in the same method. Most of those were relaxed by a learned potential and then loosely by DFT, which in a few left the potential's cell as it was.", "In our tests the cohesive energies of 22 transition metals missed by 0.4 eV per atom on average, and a compound carries its elements' errors in proportion.", "The states at the Fermi level are averaged over about 0.1 eV.", "A label such as V1 counts that element's sites, in the structure's order.", "The formation energy is relative to bcc V, ferromagnetic bcc Fe and diamond Ge.", "r²SCAN puts the magnetic metals Cr, Fe and Co too low in energy beside many of their compounds, so one that has been made can seem unstable, most of all where that element is among its competing phases. In our tests, the formation energies of CoSb, Co₂P, Zr₂Co, HfCo₂, FeGe, FeSi and Cr₃Si lay about 0.1 to 0.2 eV per atom above measured ones, but those of Pt's alloys with Cr or Fe (CrPt₃, FePt, FePt₃ and Fe₃Pt) lay about as far below.", "r²SCAN can give a metal moments that are too large, or that the real one lacks, and can choose the wrong order."], "caution": "Some of these results are doubtful; see the notes after them.", "values": {"formation_energy_eV_per_atom": -0.156, "energy_above_hull_meV_per_atom": 103, "cohesive_energy_eV_per_atom": 4.56, "band_gap_eV": 0.0, "states_at_fermi_level_per_eV_per_atom": 0.6, "unenhanced_sommerfeld_coefficient_mJ_per_K2_per_mol_of_atoms": 1.42, "density_g_per_cm3": 7.68, "volume_Å3_per_atom": 12.93, "magnetic_order": "antiferromagnetic", "kind_of_order_is_decided_in_this_method": true, "net_moment_μB_per_formula_unit": 0.0, "dimensions_of_bonding": 3, "is_polar": false, "nearest_neighbours_Å": {"Fe–Ge": 2.41, "V–Fe": 2.53, "V–V": 2.62}, "neighbours": {"V1": "6 Fe (2 at 2.53 and 4 at 2.66 Å), 2 V at 2.62 Å and 6 Ge (4 at 2.77 and 2 at 2.83 Å)", "V2": "2 V at 2.62 Å, 6 Ge (4 at 2.66 and 2 at 2.67 Å) and 6 Fe (2 at 2.80 and 4 at 2.87 Å)", "Fe": "5 Ge at 2.41 to 2.73 Å and 6 V at 2.53 to 2.87 Å", "Ge": "5 Fe at 2.41 to 2.73 Å and 6 V at 2.66 to 2.83 Å"}, "shortest_distances_of_other_pairs_Å": {"Fe–Fe": 3.15, "Ge–Ge": 3.32}, "lowest_mixture_of_other_formulas": [{"formula": "V5Ge3", "space_group": "I4/mcm", "share_of_atoms": 0.533, "formation_energy_eV_per_atom": -0.422, "structure_is_from": "the Materials Project"}, {"formula": "Fe3Ge", "space_group": "Pm-3m", "share_of_atoms": 0.444, "formation_energy_eV_per_atom": -0.075, "structure_is_from": "the Materials Project"}, {"formula": "Ge", "share_of_atoms": 0.022}], "energy_above_that_mixture_meV_per_atom": 103}, "structure": {"cell": {"a": 7.123, "b": 4.153, "c": 5.243, "beta": 90.82}, "sites": [["V", "2a", 0, 0, 0], ["V", "2c", 0, 0, 0.5], ["Fe", "4i", 0.324, 0, 0.2042], ["Ge", "4i", 0.3385, 0, 0.7252]], "relaxed_in": "r²SCAN", "before_relaxation": {"source": "a calculated one from the Open Quantum Materials Database", "space_group": "P6_3/mmc", "cell": {"a": 4.155, "c": 4.995}, "sites": [["V", "2a", 0, 0, 0], ["Fe", "2c", "1/3", "2/3", 0.25], ["Ge", "2d", "1/3", "2/3", 0.75]]}}, "notes_on_the_results": {"notes": ["The crystal's relaxation began in space group P6_3/mmc with 6 atoms in the primitive cell, and didn't keep that symmetry.", "Another structure of this formula, one built by analogy with a form of VNiGe, in space group Pnma, lies 51 meV per atom below the crystal. That structure has a formation energy of −0.207 eV per atom and 13.5 Å³ per atom, and is listed with 12 atoms in its primitive cell. On its own mesh of k-points, that structure's gap is zero in r²SCAN.", "Against the structure on which the magnetic orders were first compared, the lowest one's relaxation strains the crystal by up to 1.3% and shifts atoms by up to 0.25 Å."]}, "run_times": {"relaxation_and_ground_state": ["The learned potential PET-OMat, first guess at the structure, which DFT may not use (6 atoms): 8 s on 4 vCPUs (AMD EPYC).", "r²SCAN single point, 2 runs (6 atoms, spin-polarised): 26 s (180 k-points) and 51 s (800 k-points, light settings) on 4 vCPUs (Intel Xeon).", "r²SCAN relaxation (6 atoms, 648 k-points, spin-polarised, 7 steps): 24 s on 4 vCPUs (Intel Xeon).", "r²SCAN relaxation, 2 runs (12 atoms, spin-polarised): 24 s (252 k-points, 6 steps) and 42 s (288 k-points, 9 steps) on 16 vCPUs.", "r²SCAN single point, 10 runs: from 16 s (6 atoms, 648 k-points, spin-polarised, light settings) to 42 s (12 atoms, 324 k-points, spin-polarised, light settings) on 4 vCPUs (Intel Xeon), summing to 4.3 min.", "r²SCAN single point, 9 runs (spin-polarised): from 12 s (12 atoms, 400 k-points, light settings) to 45 s (12 atoms, 576 k-points) on 16 vCPUs (Intel Xeon), summing to 3.7 min.", "r²SCAN single point with band energies (12 atoms, 576 k-points, bands at 418 k-points, spin-polarised): 1.7 min on 16 vCPUs (Intel Xeon).", "Together these used 2.1 vCPU-hours."]}}